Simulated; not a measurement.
{"formula": "LaCeO2Cl2", "space_group": "P4mm", "property": "orbital make-up of the electronic states", "method": {"name": "r²SCAN+U (U = 1 eV on Ce), with Löwdin's projections of the states", "program": "dft", "known_error": "We haven't tested it with a U on an f shell, and without a U another choice of orbitals often changes a share by 10 to 60% of itself, and typically moves a centre by 0.1 eV, or by 0.3 for an early metal's d and 0.7 for a metal's p."}, "notes": ["The DFT code projects the states on free atoms' orbitals, made orthogonal by Löwdin's method, and our own script averages over energy, so counts and shares are approximate.", "A shell's centre is the mean energy of the middle 80% of its filled states, over all its element's atoms, and its marks are the means around their 10% and 90% points. Its count includes its share of the bonds, so a formally empty shell has one too.", "What a shell has below the lowest energy that is counted, as in the 2s bands of N, O and F, is left out, so its count can be short.", "Energies are from the valence-band top, and states are counted down to −12 eV. A shell may have gaps between its marks, so its centre is a mean and needn't be a level. Weight in a distant band can pull a mark far out, and the centre too.", "The U lowers the filled states of the shell that it acts on and raises the empty ones, so these figures depend on its size.", "The shares of the highest filled and the lowest empty state are means over any states that are degenerate with them. Those within 0.3 eV can differ, since a flatter band nearby can outweigh that state.", "The rest of the states lies in shells that aren't named, such as most elements' outer s, or in no orbital, as between the atoms. Most metals' empty p shells aren't projected on, so their neighbours' counts and shares take in part of that weight.", "The d shells of La and Ce are wide enough to take in part of the neighbours' states, so their weight in the filled states can be too high.", "The f shell of La is empty in the free atom, so its count is mixed in from other states, and its weight in the filled states depends much on the projection.", "r²SCAN puts the empty f levels of La too low, so their share of the lowest empty states can be too high.", "These states are calculated without spin–orbit coupling, which would split Ce 4f.", "The remaining notes are on the crystal's structure and ground state.", "In our tests on UO₂, CeO₂ and CeF₃, the gap in r²SCAN+U was about 1 to 3 eV too narrow (against the measured gaps in Chen and Kaltsoyannis, J. Phys. Chem. C 126, 11426, 2022; Lukens et al., Chemical Science, 2023; and Itoh et al., Journal of Luminescence, 2009).", "r²SCAN+U can choose the wrong magnetic order, or give one to a crystal that really has none."], "caution": "The crystal's structure or ground state is in some doubt; see the notes after the results.", "structure": {"cell": {"a": 4.099, "c": 6.923}, "sites": [["La", "1a", 0, 0, 0], ["Ce", "1b", 0.5, 0.5, 0.3481], ["O", "2c", 0.5, 0, 0.1768], ["Cl", "1a", 0, 0, 0.5429], ["Cl", "1b", 0.5, 0.5, 0.8064]], "relaxed_in": "r²SCAN+U (U = 1 eV on Ce)", "starting_structure": "a calculated one from the Open Quantum Materials Database"}, "values": {"filled_shells": {"La 5d": {"electrons_per_atom": 1.2, "centre_eV": -4.57, "lower_mark_eV": -5.6, "upper_mark_eV": -3.4}, "La 4f": {"electrons_per_atom": 0.2, "centre_eV": -3.64, "lower_mark_eV": -4.8, "upper_mark_eV": -2.9}, "Ce 5d": {"electrons_per_atom": 1.2, "centre_eV": -4.54, "lower_mark_eV": -5.6, "upper_mark_eV": -3.5}, "Ce 4f": {"electrons_per_atom": 1.2, "centre_eV": -0.4, "lower_mark_eV": -3.5, "upper_mark_eV": 0.0}, "O 2p": {"electrons_per_atom": 4.7, "centre_eV": -3.79, "lower_mark_eV": -4.9, "upper_mark_eV": -2.9}, "Cl 3p": {"electrons_per_atom": 5.4, "centre_eV": -4.49, "lower_mark_eV": -5.6, "upper_mark_eV": -3.3}}, "shares_within_0.3_eV_of_the_valence_band_top_percent": {"Ce 4f": 97, "O 2p": 1, "Ce 5d": 1}, "shares_within_0.3_eV_of_the_conduction_band_bottom_percent": {"Ce 4f": 84, "Ce 5d": 10, "La 5d": 2, "La 4f": 1, "the rest": 2}, "shares_of_the_highest_filled_state_percent": {"Ce 4f": 94, "O 2p": 4, "Ce 5d": 2}, "shares_of_the_lowest_empty_state_percent": {"Ce 4f": 67, "Ce 5d": 16, "La 5d": 8, "La 4f": 4, "the rest": 5}, "other_spins_edge_below_the_valence_band_top_eV": 2.7, "other_spins_edge_above_the_conduction_band_bottom_eV": 0.37, "top_and_bottom_have_opposite_spins": false}, "ground_state": {"method": "r²SCAN+U", "program": "dft", "energy_above_hull_meV_per_atom": 1, "magnetic_order": "ferromagnetic", "kind_of_order_is_decided_in_this_method": false}, "notes_on_the_results": {"notes": ["The remaining notes are on the crystal's structure and ground state.", "The magnetic order is undecided, since the lowest states are too close to rank with confidence.", "The gap depends on the order: in r²SCAN+U and on the same k-points, another state, with opposed spins and no net moment, has a gap that is 0.15 eV wider.", "The electrons with a U may settle in several states, and this is the lowest that a search found in this cell."]}, "run_times": {"this_property": ["r²SCAN+U single point with density of states (6 atoms, 144 k-points, 1,568-point k-mesh for the density of states, spin-polarised): 23 s on 16 vCPUs (AMD EPYC)."]}}